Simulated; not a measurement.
{"formula": "K2PuNb3O12", "space_group": "R-3m", "property": "relaxed structure and formation energy", "method": {"name": "r²SCAN+U (U = 1 eV on Pu)", "program": "dft", "known_error": "On 18 oxides and halides of Np and Pu in our tests, each left out of the fit of its elements' energies, it missed measured formation enthalpies by 0.04 eV per atom on average, but, partly against estimated enthalpies, it put some halides 0.05 to 0.27 too low."}, "notes": ["A learned potential took the relaxation's first steps, and DFT finished it. No distortion of lower symmetry was looked for, except any that an order of spins or orbitals brings, so the crystal may be unstable against one.", "The values with spin–orbit coupling rest on a further run, with no atom moved and the spins started along c. All the others leave it out.", "The hull is built from a list of measured and predicted phases of these elements, in the same method. Most of those were relaxed by a learned potential and then loosely by DFT, which in a few left the potential's cell as it was.", "The energies of the metals with a U, and of O₂, F₂ and Cl₂, each have a shift that is fitted to measured formation enthalpies.", "The density takes Pu's mass number as 244.", "A label such as O1 counts that element's sites, in the structure's order.", "The formation energy is relative to bcc K, Pu's fitted energy, bcc Nb and O₂'s fitted energy.", "Our list of phases has no other structure of this formula, so none was compared.", "The moments on plutonium are the spins alone, without the orbital moment, which opposes the spin and is usually as large or larger. The real moments on plutonium, and their order, may be quite different, or they may vanish.", "Plutonium has no stable isotope, so this crystal is radioactive.", "Its gap is called direct or indirect in the zone of the magnetic cell, which is twice as large as the crystal's primitive cell and folds its bands.", "The formation energy isn't corrected for spin–orbit coupling.", "In our tests on NpO₂ and PuO₂, the gap in r²SCAN+U was 0.9 to 1.4 eV too narrow (against the measured gaps in McCleskey et al., J. Appl. Phys. 113, 013515, 2013).", "r²SCAN+U can choose the wrong magnetic order, or give one to a crystal that really has none."], "caution": "Some of these results are doubtful; see the notes after them.", "structure": {"cell": {"a": 7.367, "c": 18.683}, "sites": [["K", "6c", 0, 0, 0.3996], ["Pu", "3a", 0, 0, 0], ["Nb", "9d", 0.5, 0, 0.5], ["O", "18h", 0.1262, 0.8738, 0.1856], ["O", "18h", 0.1277, 0.8723, 0.9386]], "relaxed_in": "r²SCAN+U (U = 1 eV on Pu)", "before_relaxation": {"source": "a calculated one from the Alexandria database", "space_group": "R-3m", "cell": {"a": 7.48, "c": 18.918}, "sites": [["K", "6c", 0, 0, 0.3974], ["Pu", "3a", 0, 0, 0], ["Nb", "9d", 0.5, 0, 0.5], ["O", "18h", 0.1262, 0.8738, 0.1859], ["O", "18h", 0.1266, 0.8734, 0.9385]]}}, "values": {"formation_energy_eV_per_atom": -2.671, "energy_above_hull_meV_per_atom": 110, "band_gap_eV": 1.54, "gap_is_direct": true, "least_direct_gap_eV": 1.54, "density_g_per_cm3": 4.5, "volume_Å3_per_atom": 16.26, "magnetic_order": "antiferromagnetic", "kind_of_order_is_decided_in_this_method": true, "net_moment_μB_per_formula_unit": 0.0, "band_gap_with_spin_orbit_eV": 1.45, "dimensions_of_bonding": 3, "is_polar": false, "nearest_neighbours_Å": {"Nb–O": 1.95, "Pu–O": 1.99, "K–O": 3.05}, "neighbours": {"K": "9 O (3 at 3.05, 3 at 3.46 and 3 at 3.55 Å) [6 more O at 3.72 Å]", "Pu": "6 O at 1.99 Å [PuO₆ octahedron]", "Nb": "6 O (4 at 1.95 and 2 at 2.03 Å) [NbO₆ octahedron]", "O1": "2 Nb at 1.95 Å (141° apart) and 2 K at 3.05 and 3.46 Å", "O2": "1 Pu at 1.99 Å, 1 Nb at 2.03 Å and 1 K at 3.55 Å"}, "shortest_distances_of_other_pairs_Å": {"Nb–Nb": 3.68, "K–K": 3.75, "Pu–Nb": 3.77}, "lowest_mixture_of_other_formulas": [{"formula": "KNbO3", "space_group": "R3m", "share_of_atoms": 0.486, "formation_energy_eV_per_atom": -2.866, "structure_is_from": "the Materials Project"}, {"formula": "KNb5O13", "space_group": "Pbcm", "share_of_atoms": 0.264, "formation_energy_eV_per_atom": -2.978, "structure_is_from": "the Materials Project"}, {"formula": "PuO2", "space_group": "Fm-3m", "share_of_atoms": 0.167, "formation_energy_eV_per_atom": -3.613, "structure_is_from": "the Materials Project"}, {"formula": "O2", "share_of_atoms": 0.083}], "energy_above_that_mixture_meV_per_atom": 110}, "notes_on_the_results": {"notes": ["Through its 6 O, Pu shares corners with 6 Nb. Through its 6 O, Nb shares corners with 2 Pu and 4 Nb (Nb–O–Nb 141°). That count leaves out K.", "Occupations of the f shells' natural orbitals, out of 1 for each spin, with U = 1 eV on Pu: Pu, majority 0.99, 0.50 × 2, 0.47, 0.24 × 3 and minority 0.35 × 2, 0.32, 0.21, 0.20 × 2, 0.00. These 5f orbitals are found without spin–orbit coupling, which would mix them, so the real states are combinations of them.", "The electrons with a U may settle in several states, and this is the lowest that a search found in this cell."]}, "run_times": {"relaxation_and_ground_state": ["The learned potential PET-OMat, first guess at the structure, which DFT may not use (18 atoms): 9 s on 4 vCPUs (AMD EPYC).", "r²SCAN+U single point, 8 runs: from 13 s (18 atoms, 3×3×3 k-mesh, light settings) to 54 s (18 atoms, 3×3×3 k-mesh, spin-polarised) on 4 vCPUs (Intel Xeon), summing to 4.0 min.", "r²SCAN+U single point, 7 runs (spin-polarised): from 12 s (36 atoms, 25 k-points, light settings) to 42 s (36 atoms, 64 k-points) on 16 vCPUs (Intel Xeon), summing to 3.4 min.", "r²SCAN+U search for the lowest filling of the orbitals, 2 runs (spin-polarised, light settings): 31 s (36 atoms, 4 k-points) and 2.8 min (18 atoms, 2×2×2 k-mesh) on 4 vCPUs (Intel Xeon).", "r²SCAN+U relaxation (18 atoms, 3×3×3 k-mesh, spin-polarised, 5 steps): 35 s on 16 vCPUs (Intel Xeon).", "r²SCAN+U single point with band energies, 3 runs (36 atoms, spin-polarised): from 30 s (16 k-points, bands at 9 k-points) to 74 s (64 k-points, bands at 26 k-points) on 16 vCPUs (Intel Xeon), summing to 2.5 min.", "r²SCAN+U+SOC single point with band energies (36 atoms, 16 k-points, bands at 9 k-points): 3.8 min on 16 vCPUs (Intel Xeon).", "Together these used 3.2 vCPU-hours."]}}